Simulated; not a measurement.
{"formula": "K3Mg(CO3)(PO4)", "space_group": "Pmmn", "property": "refractive index and optical absorption", "method": {"name": "r²SCAN by independent particles, moved to HSE06's gap, without excitons, local fields, phonons or spin–orbit coupling", "program": "dft", "known_error": "In our tests on 54 crystals with direct gaps over 1.2 eV, it missed the refractive index measured below the gap by 3% on average, while Abbe numbers were about a quarter too high, and absorption near the edge was often only half the measured."}, "notes": ["The onsets share the error of HSE06's gap. In our tests on 19 crystals other than halides to which it gave over 6 eV, HSE06 missed the measured gap, mostly an edge of absorption, by 0.65 eV on average, and was usually too narrow.", "The remaining notes are on the crystal's structure and ground state.", "The gap in r²SCAN is typically 20 to 30% too narrow, by our tests."], "values": {"refractive_index_at_long_wavelengths": 1.56, "electronic_permittivity": 2.43, "refractive_index_at_589_nm": 1.57, "refractive_index_at_589_nm_by_polarisation": {"along a": 1.59, "along b": 1.52, "along c": 1.59}, "birefringence_at_long_wavelengths": 0.068, "birefringence_at_589_nm": 0.072, "abbe_number": 77, "onset_of_direct_absorption_at_1_per_μm_eV": 7.75, "onset_above_band_gap_eV": 1.17, "onset_of_direct_absorption_at_10_per_μm_eV": 8.38, "direct_absorption_at_589_nm_per_μm": 0, "efficiency_of_an_ideal_solar_cell_0.5_μm_thick_by_direct_absorption_percent": 0.0}, "structure": {"origin_choice": 2, "cell": {"a": 5.606, "b": 6.785, "c": 9.388}, "sites": [["K", "2a", 0.25, 0.25, 0.0696], ["K", "4e", 0.25, 0.5111, 0.7068], ["Mg", "2b", 0.25, 0.75, 0.35], ["C", "2b", 0.25, 0.75, 0.0811], ["P", "2a", 0.25, 0.25, 0.421], ["O", "2b", 0.25, 0.75, 0.9448], ["O", "4e", 0.25, 0.0647, 0.3261], ["O", "4f", 0.0256, 0.25, 0.5161], ["O", "4f", 0.5529, 0.25, 0.8465]], "relaxed_in": "r²SCAN", "starting_structure": "a calculated one from the Materials Project"}, "ground_state": {"method": "r²SCAN", "program": "dft", "energy_above_hull_meV_per_atom": 0, "magnetic_order": "none"}, "notes_on_the_results": {"notes": ["Every transition is moved up by 1.14 eV, which makes the least direct gap 6.59 eV, as in HSE06. That is also its band gap, to within 0.02 eV.", "The transition across r²SCAN's least direct gap, at Γ, is forbidden or nearly so: its Kane energy 2|p|²/m is under 0.01 eV. The first transition at that point whose mean Kane energy is 1 eV or more lies 1.23 eV higher.", "Direct absorption that is under 1 per μm, but can still matter in a thick piece, begins at the least direct gap of 6.59 eV.", "Some polarisation reaches 1 per μm at 7.68 eV, and at 7.96 eV all of them do, a spread of 0.28 eV. By axis, it is first reached at 7.68 eV along a, 7.96 eV along b and 7.70 eV along c.", "Up to 14 eV, the mean ε₂, smoothed by 0.1 eV, has peaks of 3.8 at 8.9 eV and 2.6 at 10.9 eV.", "The remaining notes are on the crystal's structure and ground state.", "The crystal's relaxation began in space group P2_1/m with 26 atoms in the primitive cell, and ended within 0.03 Å of the higher symmetry of space group Pmmn."]}, "run_times": {"this_property": ["HSE06 single point with band energies (26 atoms, 18 k-points, bands at 8 k-points): 33 s on 16 vCPUs (Intel Xeon).", "r²SCAN single point with independent-particle optics (26 atoms, 48 k-points, 24-point k-mesh for the optics, 165 bands, k·p interpolation between the k-points): 1.9 min on 4 vCPUs (Intel Xeon).", "r²SCAN single point with independent-particle optics (26 atoms, 48 k-points, 1 k-point for the optics, 49 empty bands): 52 s on 4 vCPUs (Intel Xeon).", "Together these used 20 vCPU-minutes."]}}